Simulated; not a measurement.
{"formula": "RbO2", "space_group": "Immm", "property": "band gap and magnetic moments under pressure", "method": {"name": "r²SCAN, from cells of slightly less and more volume with the shape and atoms relaxed, at 0 K", "program": "dft", "known_error": "In our tests of r²SCAN on nine mostly stiff crystals without moments, the gap's dE/d ln V was on average 1.0 eV from the measured one and its dE/dP 7 meV per GPa, though a soft crystal's error per GPa can be many times that, and those tests say nothing of a magnet's slopes."}, "notes": ["The remaining notes are on the crystal's structure and ground state.", "Where the moments lie on non-metals, the gap in r²SCAN can be far narrower than a hybrid functional's.", "r²SCAN can choose the wrong magnetic order, or give one to a crystal that really has none."], "caution": "Some of these results are doubtful; see the notes after them.", "structure": {"cell": {"a": 3.895, "b": 4.317, "c": 7.002}, "sites": [["Rb", "2a", 0, 0, 0], ["O", "4i", 0, 0, 0.4049]], "relaxed_in": "r²SCAN", "starting_structure": "a measured one from the Crystallography Open Database"}, "values": {"gap_slope_with_pressure_meV_per_GPa": -56.9, "gap_slope_with_log_volume_eV": 1.32, "least_direct_gap_slope_with_log_volume_eV": 0.46, "log_moment_slope_with_log_volume": 0.04, "hydrostatic_bulk_modulus_GPa": 23.3}, "ground_state": {"method": "r²SCAN", "program": "dft", "energy_above_hull_meV_per_atom": 0, "band_gap_eV": 0.21, "magnetic_order": "ferromagnetic", "kind_of_order_is_decided_in_this_method": false}, "notes_on_the_results": {"notes": ["With 1% less and more volume (steps of 0.01 in ln V), and the shape and atoms relaxed, in the same magnetic order, the pressure changes by +0.24 and −0.23 GPa, which is a bulk modulus of 23.3 GPa. Each 1% of volume changes a by 0.52%, b by 0.18% and c by 0.31%.", "The r²SCAN gap changes by −13 meV when squeezed and by +13 meV when stretched, so dE/d ln V is 1.32 eV and dE/dP is −56.9 meV per GPa.", "The least direct gap changes by −5 meV when squeezed and by +5 meV when stretched, so its dE/d ln V is 0.46 eV and its dE/dP is −19.7 meV per GPa.", "The integral of the spin density's size, which is 0.36 μB per atom, changes by −0.04% when squeezed and by +0.04% when stretched, so d ln m/d ln V is 0.04. The net moment doesn't change.", "Its elastic constants didn't settle whether the structure is mechanically stable, and these results are for it with its symmetry kept.", "A slope of under 1 eV in the volume is within the method's error, so even its sign is unsure.", "The remaining notes are on the crystal's structure and ground state.", "Its volume ends 8% smaller than in the measured structure from which it began, which is beyond the usual error.", "The crystal's relaxation began in space group I4/mmm with 3 atoms in the primitive cell, and didn't keep that symmetry.", "The magnetic order is undecided, since an order that lay near or below parallel spins in rougher runs has no final run on this structure.", "The gap depends on the magnetic order: on the k-points of the final runs in r²SCAN, an order with opposed spins at +2.9 meV per O has a gap about 0.3 eV wider than the given order's."]}, "run_times": {"this_property": ["r²SCAN relaxation in a fixed cell, 7 runs (6 atoms, 375 k-points, spin-polarised): from 9 s to 17 s (both of those: 2 steps) on 16 vCPUs (AMD EPYC), summing to 81 s.", "r²SCAN single point, 3 runs (3 atoms, 750 k-points, spin-polarised): 14 to 15 s each on 4 vCPUs (AMD EPYC), summing to 44 s.", "r²SCAN single point with band energies, 3 runs (3 atoms, 750 k-points, bands at 550 k-points, spin-polarised): 10 to 13 s each on 16 vCPUs (AMD EPYC), summing to 35 s.", "Together these used 34 vCPU-minutes."]}}